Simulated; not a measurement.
{"film": "amorphous In–Ga–Zn oxide (In:Ga:Zn = 1:2:1)", "defect": "an oxygen vacancy", "method": "Plane-wave PAW DFT in VASP 6.6.1, with the potentials In_d, Ga_d_GW, Zn, O and H, at 450 eV, in a periodic amorphous cell of about 72 metal atoms, made self-consistent at the one k-point (¼, ¼, ¼). Each run begins with a rough one in PBEsol, which in a charged cell gives a BRMIX warning, as it starts from neutral atoms. Every run is a single point at a structure that r²SCAN relaxed in our DFT code, in a cell that a learned potential had quenched. A defect's structure is a minimum from a search about one site. It needn't be the lowest there, nor its charge the stable one. The cell has one defect for about 100 O, and a uniform background cancels any charge. Its O are matched to the perfect film's by the least movement, which also names any vacant site, and a distance from the defect is from the nearest of that site and its H. The O K edge is the absorption of X-rays by one O's 1s electron, in the dipole approximation, as the mean of three polarisations. The cell is made self-consistent, without spin, with a whole 1s electron or half of one taken from that O and from the cell, in the meta-GGA r²SCAN or LAK. With that density held, the empty levels are found at four special k-points. A line's energy is its level, plus the cost in total energy of the whole hole in the same functional, plus one constant for each method, which puts crystalline ZnO's highest peak at 537.6 eV, the median of seven published spectra, which span 1.1 eV. Lines are Gaussians, 1 eV wide at half height, and there are no vibrations or excitations of a second electron. Everything is for 528 to 548 eV. The edge is where the cross-section first reaches 0.25 Mb, the mean energy is weighted by it, and a peak is a maximum that stands out by 3% of the highest. An initial-state shift is the depth of r²SCAN's 1s level with no hole, less the mean in the perfect cell. For that, the levels of the half of the atoms that lie furthest from the defect are aligned with the perfect cell's. The O is the hydroxyl's, or at a vacancy the one within 4 Å whose level the vacancy changes most, up or down. It's compared with the O at the same site of the perfect film. A film's spectrum would be the mean over all its O. The initial-state shifts aren't corrected for the charged defect's periodic images or background. In, Ga and Zn count as bonded to O within 2.65, 2.35 and 2.5 Å, and to H within 2.45, 2.2 and 2.25, and H to O within 1.3.", "film's_making": "The film is modelled by 8 cubic, periodic and stoichiometric cells of 171 atoms, with no surface and no hydrogen of their own. A learned potential cooled each from a melt, at 10 K/ps from 1,900 to 700 K, at no pressure. r²SCAN relaxed the cells to zero pressure, though a cube keeps a shear stress of about 1 GPa, and aged them: it put a vacancy (neutral, and +2) or a proton at each O, or a hydride beside each metal atom, relaxed, undid that and relaxed again, and kept any form that was over 0.04 eV lower with no O–O or metal–metal bond. A wider search can still find lower ones. A sputtered or ALD film isn't made so, and its structure may differ.", "known_errors": "At three sites in r²SCAN with a whole hole, a 3×3×3 mesh in place of the four k-points changed the cross-section by 1% on average, and moved the edge and peaks by at most 0.1 eV, though a faint peak can come or go. No larger cell was tried, and no second code has repeated a spectrum.", "lab_check": "Six measured peaks of crystalline β-Ga₂O₃, In₂O₃ and Mg(OH)₂ were compared with our nearest ones. On the scale that we had fixed beforehand, from the highest peaks of ZnO and MgO, r²SCAN's with a whole hole were 1.0 eV off on average, or 30% of the peaks' spacing, which misses our bar of 15%. That matched different peaks of MgO, so after seeing the spectra we set the scale here on ZnO alone. On it the miss is 0.5 eV (15%) with a whole hole in either functional, which is no fresh test. Half a hole does as well on the oxides, but gives no separate first peak in the hydroxide. The heights weren't checked, and we found no measured spectrum of a film like these or of a defect.", "series": "O K edges: oxygen vacancies in amorphous In–Ga–Zn oxide (In:Ga:Zn = 1:2:1)", "cell": {"name": "cell 6, site 119", "atoms_with_no_defect": "In18 Ga36 Zn18 O99", "side_Å": 13.02, "film's_density_g/cm³": 5.66}, "charge": "+2", "metals_about_the_vacant_site_in_the_perfect_film": "InGaZn2", "atoms_within_4_Å_of_the_defect_or_described_below,_by_their_numbers_in_this_cell,_xyz_in_Å": "the vacant site: 0.00 0.00 0.00; O 129: -0.51 -0.54 -2.40; Ga 25: -1.60 0.81 -1.80; O 142: 1.78 -1.89 0.22; In 3: 0.91 -1.84 -1.65; Zn 57: 1.07 2.37 -0.50; O 118: -2.53 0.86 -0.29; O 87: -0.44 2.28 -1.66; Zn 55: -1.98 -2.05 1.82; O 143: 0.48 3.15 1.15; O 78: -0.34 -3.38 -0.39; O 90: -0.23 -2.46 2.40; Ga 18: 0.82 -3.25 1.09; O 148: 2.88 1.97 -0.66; O 84: 2.13 -0.50 -2.81; O 169: -3.10 -2.04 0.39; Ga 45: 3.43 -1.40 0.96; Ga 53: -3.87 -0.40 0.03", "O": "atom 87", "is": "the most changed O within 4 Å", "neighbours_(and_how_many_O_each_metal_has)": "Ga at 1.86 Å (4 O), Ga at 1.88 Å (4 O), Zn at 1.90 Å (3 O)", "from_the_defect_Å": 2.85, "in_the_perfect_film": "Ga at 1.83 Å (4 O), Ga at 1.86 Å (4 O), Zn at 2.02 Å (4 O)", "moved_from_there_Å": 0.36, "initial-state_shift_in_r²SCAN_eV": 0.81, "of_which_the_change_from_the_perfect_film_eV": 0.81, "absorption_in_the_perfect_film": {"cross-section_in_Mb_at_every_0.5_eV_from_528_eV": {"r²SCAN, whole hole": "0.00 0.00 0.00 0.00 0.00 0.00 0.01 0.04 0.11 0.25 0.41 0.61 0.89 1.12 1.07 0.79 0.71 0.90 1.14 1.04 0.86 0.85 0.85 0.72 0.63 0.54 0.44 0.37 0.33 0.31 0.31 0.33 0.36 0.36 0.35 0.35 0.36 0.37 0.36 0.35 0.36", "r²SCAN, half a hole": "0.00 0.00 0.00 0.00 0.00 0.01 0.02 0.06 0.14 0.23 0.31 0.43 0.63 0.90 0.98 0.84 0.80 0.93 1.08 1.18 1.16 1.15 1.15 1.06 0.92 0.77 0.63 0.50 0.44 0.42 0.41 0.44 0.45 0.42 0.42 0.43 0.44 0.43 0.42 0.42 0.42", "LAK, whole hole": "0.00 0.00 0.00 0.00 0.00 0.00 0.01 0.04 0.13 0.29 0.46 0.68 0.91 1.02 0.96 0.78 0.79 1.00 1.06 0.89 0.81 0.84 0.80 0.67 0.59 0.50 0.41 0.35 0.32 0.32 0.32 0.33 0.36 0.35 0.33 0.34 0.36 0.36 0.35 0.35 0.35"}, "peaks_in_eV_(and_Mb)": {"r²SCAN, whole hole": "534.7 (1.15), 537.1 (1.15)", "r²SCAN, half a hole": "534.8 (0.99), 537.6 (1.19), 543.8 (0.45)", "LAK, whole hole": "534.6 (1.03), 536.8 (1.08), 538.6 (0.85)"}, "edge_eV": {"r²SCAN, whole hole": 532.51, "r²SCAN, half a hole": 532.63, "LAK, whole hole": 532.38}, "mean_energy_eV": {"r²SCAN, whole hole": 538.72, "r²SCAN, half a hole": 539.22, "LAK, whole hole": 538.66}}, "absorption_with_the_defect": {"cross-section_in_Mb_at_every_0.5_eV_from_528_eV": {"r²SCAN, whole hole": "0.00 0.00 0.00 0.00 0.00 0.00 0.00 0.01 0.05 0.22 0.60 0.93 1.14 1.16 0.90 0.77 0.76 0.70 0.77 0.85 0.77 0.69 0.69 0.69 0.63 0.56 0.51 0.49 0.48 0.48 0.46 0.46 0.46 0.39 0.33 0.29 0.30 0.32 0.34 0.35 0.34", "r²SCAN, half a hole": "0.00 0.00 0.00 0.00 0.00 0.00 0.01 0.03 0.09 0.24 0.40 0.59 0.90 1.10 1.01 0.87 0.79 0.81 0.96 1.03 0.98 0.90 0.84 0.84 0.80 0.70 0.64 0.61 0.64 0.65 0.62 0.63 0.57 0.47 0.38 0.35 0.36 0.38 0.39 0.38 0.38", "LAK, whole hole": "0.00 0.00 0.00 0.00 0.00 0.00 0.00 0.02 0.09 0.36 0.80 1.03 1.06 0.88 0.70 0.73 0.76 0.72 0.80 0.86 0.77 0.69 0.65 0.62 0.56 0.50 0.48 0.48 0.47 0.47 0.46 0.45 0.44 0.38 0.32 0.29 0.31 0.33 0.34 0.34 0.32"}, "peaks_in_eV_(and_Mb)": {"r²SCAN, whole hole": "534.3 (1.20), 537.5 (0.85)", "r²SCAN, half a hole": "534.5 (1.11), 537.4 (1.03), 542.3 (0.66)", "LAK, whole hole": "533.8 (1.07), 535.8 (0.76), 537.4 (0.86)"}, "edge_eV": {"r²SCAN, whole hole": 532.55, "r²SCAN, half a hole": 532.54, "LAK, whole hole": 532.35}, "mean_energy_eV": {"r²SCAN, whole hole": 538.76, "r²SCAN, half a hole": 539.2, "LAK, whole hole": 538.68}}, "change_from_the_perfect_film_eV": {"edge": {"r²SCAN, whole hole": 0.04, "r²SCAN, half a hole": -0.1, "LAK, whole hole": -0.03}, "mean energy": {"r²SCAN, whole hole": 0.04, "r²SCAN, half a hole": -0.02, "LAK, whole hole": 0.02}}, "run_times": ["r²SCAN ground state, with core levels and field gradients, in VASP, 2 runs (170 to 171 atoms): 719 to 1,251 s each on 16 vCPUs (AMD EPYC).", "r²SCAN single point with a core hole, and its absorption at that density, in VASP, 2 runs (170 to 171 atoms): 1,608 to 2,870 s each on 16 vCPUs (AMD EPYC, Intel Xeon).", "r²SCAN single point with half a core hole, and its absorption at that density, in VASP, 2 runs (170 to 171 atoms): 2,079 to 3,044 s each on 16 vCPUs (AMD EPYC, Intel Xeon).", "LAK single point with a core hole, and its absorption at that density, in VASP, 2 runs (170 to 171 atoms): 2,088 to 2,435 s each on 16 vCPUs (Intel Xeon).", "LAK ground state, with core levels and field gradients, in VASP, 2 runs (170 to 171 atoms): 949 to 1,062 s each on 16 vCPUs (AMD EPYC, Intel Xeon)."]}